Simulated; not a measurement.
{"property": "binding of a point defect to a dislocation", "host": "InP", "host_structure": "zinc-blende", "dislocation": "perfect screw dislocation", "burgers_vector": "1/2⟨110⟩, 4.18 Å long", "line": "⟨110⟩", "form": "glide set, reconstructed with a double period, which in r²SCAN lies 0.01 eV/Å above the lowest form found", "defect": "interstitial Ni", "series": ["Interstitials at the perfect screw dislocation (glide set) in InP, by defect", "Interstitial Ni at the dislocations of InP, by dislocation"], "definition": "The defect's energy in the perfect crystal less that at its best place found at the core, each over the same cell without it, so that a positive value means attraction. The defect is defined by the atoms added and removed, and may take any shape. The main value has the Fermi level at the middle of each method's own gap, and on each side the charge that HSE06 makes stable there, among those found. The cores' own bands keep their filling.", "cell": "A periodic cell of 576 atoms, 16.7 Å long along the line, has two straight dislocations of opposite sign. Each lies 20 Å from the nearest other, and the cell was strained to cancel its mean stress, except along the line. They were begun undissociated, and the cell is too small for widely split partials. One dislocation takes the defect.", "method": "Plane-wave PAW DFT in our DFT code, at 0 K, with no vibrations or spin–orbit coupling. Every run has a cutoff of 330 eV (the middle of its fade, and below the program's default for many elements) and Gaussian smearing of 0.01 eV. r²SCAN relaxed the structures, at its own lattice. The values in HSE06 and a dielectric-dependent r²SCAN hybrid (10.3% exact exchange, which is 1/ε∞ in r²SCAN) are single points on those. Each supercell's energy follows our DFT code's search for lower electronic states, magnetic ones included. The reference is a perfect supercell of 576 atoms with the same length along the line. Forces are under 0.02 eV/Å, at the k-point (¼, ¼, ¼). Charged cells have Kumagai and Oba's correction, with r²SCAN's static permittivity (a mean of 12.7), and the two cells are aligned by the potential at the atoms farthest from the cores. A charge counts only where our own test finds its carriers bound to the defect, and not spread through the cell or along a core. A carrier that only a hybrid's own relaxation would trap is missed.", "search": "At the core the learned potential PET-OMat made 96 relaxations, from unlike hollows and other places and from random leaps. At each charge of the main search another learned potential relaxed 76 starts. In 184 more in all, the interstitial had changed places with a near atom. DFT relaxed 31 structures: the lowest of those, and at other charges its own lowest and some with a bond opened. The perfect crystal was searched likewise, with 9 in DFT.", "known_errors": "This kind of calculation missed its small check against measurements. In Si, r²SCAN binds neutral O 44% and neutral B 90% more strongly than measured, and neutral Au 53% more weakly, though measurements average over sites. A weaker check of sites, mostly against images of nitride alloys, passed with 9 of 10: in eight cases in GaN, AlN and diamond (four from one experiment) r²SCAN puts the solute on the observed side of the core, as its size alone would, and in GaN it picks the dislocation that gathers more Al, but not the one that gathers more Mg. Binding energies in other hosts, and the charge levels, are unchecked. In 15 repeats, a cell with 1.8 times the atoms changed r²SCAN's binding by 0.025 eV (3%) on average, and by up to 0.08 eV (20%) for a charged dopant in GaAs. In 5, a longer line changed it by 0.016 eV (1%) on average. In 29 random cases, two searches from different seeds, one twice as wide and neither with exchanges of atoms, gave main values within 0.05 eV in 25. For a vacancy and an interstitial in SiC they differed by 0.6 and 0.7 eV (19 and 66%). In 6 cases the energy at some charge differed by over 0.1 eV, so the other charges and the levels are less sure. On 67 bindings in 14 semiconductors, r²SCAN in VASP differed by 0.024 eV (2%) on average, and at most by 0.18 eV (43%), for Cu in InP. That leaves out five in which VASP ended in another spin state, and those in which it gave no value. In 58 tests of r²SCAN, PBEsol and RPBE on small cells, these settings gave forces within 0.5% of those at 600 eV with the default cores.", "charge": {"at_the_core": 1, "in_the_perfect_crystal": 1}, "binding_energy_eV": {"r²SCAN": 0.97, "HSE06": 0.62, "dielectric-dependent r²SCAN hybrid": 0.81}, "agreement": "All find attraction. They span 0.35 eV, or 44% of their mean size.", "by_charge": {"+2": {"r²SCAN at the core": "3 P + 4 In at 2.42–2.65 Å, 0.0 μB, but not stable while the clean core is neutral, so the core itself may hold these carriers", "r²SCAN in the perfect crystal": "4 P at 2.39–2.48 Å, 2.0 μB, and metastable, as freeing carriers to a band gains 0.22 eV"}, "+1": {"r²SCAN at the core": "3 P + 2 In at 2.20–2.57 Å, 1.0 μB", "r²SCAN in the perfect crystal": "3 P + 3 In at 2.27–2.75 Å, 1.0 μB", "binding_eV": {"r²SCAN": 0.97, "HSE06": 0.62}}, "0": {"r²SCAN at the core": "3 P + 2 In at 2.19–2.73 Å, 0.0 μB", "r²SCAN in the perfect crystal": "3 P + 3 In at 2.34–2.64 Å, 0.0 μB", "binding_eV": {"r²SCAN": 0.97, "HSE06": 0.82}}, "−1": {"r²SCAN at the core": "3 P + 2 In at 2.22–2.70 Å, 1.0 μB, but not stable while the clean core is neutral, so the core itself may hold these carriers", "r²SCAN in the perfect crystal": "not calculated"}, "−2": {"r²SCAN at the core": "3 P + 2 In at 2.23–2.68 Å, 0.0 μB, but not stable while the clean core is neutral, so the core itself may hold these carriers", "r²SCAN in the perfect crystal": "not calculated"}}, "charge_levels": {"about": "Transitions between the charges that count, in eV above the perfect crystal's valence edge, so with no shallow, hydrogen-like ones. HSE06 has only the charges that r²SCAN makes stable, or nearly so, in or near its gap, at the core or in the crystal. The core's are given only within the window in which the clean core stays neutral, as judged by the clean array's bands and by opening a bond to trap two carriers.", "r²SCAN": {"crystal's_gap": 1.03, "in_the_perfect_crystal": {"+1/0": 0.49}, "window": [0.25, 0.93], "at_the_core": {"+1/0": 0.48}, "binding_eV_with_the_Fermi_level_at_the_window's_ends": [0.97, 0.97]}, "HSE06": {"crystal's_gap": 1.36, "in_the_perfect_crystal": {"+1/0": 1.09}, "window": [0.55, 1.25], "at_the_core": {"+1/0": 0.89}, "binding_eV_with_the_Fermi_level_at_the_window's_ends": [0.62, 0.82]}}, "by_place": {"about": "r²SCAN's binding at each unlike place that it relaxed, with the charge 0 there and in the perfect crystal.", "columns": ["x from the core's middle (Å)", "y", "the clean site's volume (% over the crystal's)", "nearest atoms", "binding (eV)"], "rows": [[-0.5, -1.9, 3.9, "3 P + 2 In at 2.19–2.73 Å", 0.97], [-0.5, -2.3, 3.9, "3 P + 2 In at 2.20–2.57 Å", 0.97], [-0.5, 1.0, 3.2, "3 P at 2.12–2.37 Å", 0.94], [-1.5, 1.1, 1.1, "3 P + 1 In at 2.18–2.43 Å", 0.74], [-1.5, -1.3, 3.4, "3 P + 3 In at 2.26–2.60 Å", 0.73], [1.0, -2.4, 0.4, "3 P at 2.13–2.24 Å", 0.65], [0.6, 2.0, 1.7, "3 P + 3 In at 2.24–2.73 Å", 0.61], [4.3, 2.1, 2.2, "3 P + 2 In at 2.24–2.58 Å", 0.51]]}, "structures_in_r²SCAN": {"about": "Of the main states. Atoms are given in Å from the guest, with z along the line, and at the core y normal to {111}. The crystal's nearest neighbours are 2.56 Å apart. An interstitial's clean site is the six nearest atoms of the clean cell. A Löwdin charge depends on its basis, and suits only a comparison of the two places.", "clean_core": {"period_ang": 8.35, "in_8.35_ang_of_line": {"rings_of_3_4_5_or_7_atoms": {"5": 4, "7": 8}, "atoms_without_their_four_usual_neighbours": {"In bonded to 1 In and 3 P": 2, "P bonded to 3 In and 1 P": 2}}, "shortest_and_longest_bonds_ang": {"In–P": [2.52, 2.69], "P–P": [2.26, 2.26], "In–In": [2.95, 2.95]}, "least_and_greatest_bond_angle_deg": [90, 128]}, "at_the_core": {"ang_from_the_core's_middle": 2.3, "clean_site's_Voronoi_volume_percent_over_the_crystal's": 3.9, "electron's_potential_energy_at_the_clean_site_over_the_far_atoms'_eV": -0.07, "nearest_atoms": "3 P + 2 In at 2.20–2.57 Å", "host_atoms_that_moved_over_0.3_bonds": 2, "Lowdin_charge_e": 0.64, "moment_added_to_the_cell_muB": 1.0, "guest's_Hirshfeld_moment_muB": 0.58, "charge_correction_eV": 0.05, "atoms": ["Ni 0.00 0.00 0.00", "P 0.48 2.06 -0.59", "P -1.68 -1.17 0.89", "P 1.86 -1.29 -0.11", "In 0.98 -0.38 2.29", "In 0.49 -0.70 -2.43", "In -3.12 -0.34 -1.24", "In -0.77 3.08 1.65", "P -1.88 -1.23 -3.24", "P 0.86 2.00 3.35", "In -0.81 2.91 -2.66", "In -2.94 -0.32 2.94", "In 2.87 2.94 -1.19", "P -3.18 2.16 -1.93", "In 1.86 -3.88 -0.28", "In 4.30 -0.44 0.19", "In -1.74 -3.76 1.24", "P -3.09 2.19 2.31"]}, "in_the_perfect_crystal": {"nearest_atoms": "3 P + 3 In at 2.27–2.75 Å", "host_atoms_that_moved_over_0.3_bonds": 0, "Lowdin_charge_e": 0.66, "moment_added_to_the_cell_muB": 1.0, "guest's_Hirshfeld_moment_muB": 0.64, "charge_correction_eV": 0.05, "atoms": ["Ni 0.00 0.00 0.00", "P -1.53 1.09 -1.27", "P 1.97 1.09 0.73", "P -0.37 -2.22 0.74", "In -1.61 -1.58 -1.46", "In 0.95 2.05 -1.47", "In 2.16 -1.54 0.71", "P -1.59 1.12 2.86", "In -2.80 1.98 0.78", "In 0.82 1.98 2.86", "In -1.60 -1.43 2.86", "P -0.34 -2.34 -3.50", "P 2.09 1.11 -3.51", "P 3.30 -2.33 -1.40", "In 2.06 -1.45 -3.46"]}}, "run_times": ["r²SCAN relaxation of the host alone in the dipole's cell, with a search for lower electronic states, in our DFT code (576 atoms): 54 s on one H200.", "a search of a defect's sites and shapes, with the learned potential PET-OMat, 2 runs (576 atoms): 179 to 375 s each on 16 vCPUs (AMD EPYC 9755, Intel Xeon).", "r²SCAN relaxation of the defect in the dipole's cell, with a search for lower electronic states, in our DFT code, 31 runs (577 atoms): 83 to 306 s each on one H100.", "relaxations with a learned potential, and not DFT, 15 runs (577 atoms): 6 to 19 s each on one shared H100.", "r²SCAN relaxation of the host after the guest has left, in the dipole's cell, with a search for lower electronic states, in our DFT code, 8 runs (576 atoms): 52 to 64 s each on one H100.", "HSE06 single point of the defect in the dipole's cell, with a search for lower electronic states, in our DFT code, 3 runs (577 atoms): 177 to 390 s each on one H100.", "HSE06 single point of the host alone in the dipole's cell, with a search for lower electronic states, in our DFT code (576 atoms): 109 s on one H200.", "r²SCAN relaxation of carriers that the clean core traps, in the dipole's cell, with a search for lower electronic states, in our DFT code, 3 runs (576 atoms): 59 to 450 s each on one H200.", "r²SCAN relaxation of carriers that the clean core traps, in the dipole's cell, with a search for lower electronic states, in our DFT code (576 atoms): 65 s on one H100.", "HSE06 single point of carriers that the clean core traps, in the dipole's cell, with a search for lower electronic states, in our DFT code, 2 runs (576 atoms): 107 to 114 s each on one H200.", "dielectric-dependent r²SCAN hybrid single point of the defect in the dipole's cell, with a search for lower electronic states, in our DFT code (577 atoms): 212 s on one H100.", "dielectric-dependent r²SCAN hybrid single point of the host alone in the dipole's cell, with a search for lower electronic states, in our DFT code (576 atoms): 151 s on one H100.", "r²SCAN relaxation of the host alone in the perfect supercell, with a search for lower electronic states, in our DFT code (576 atoms): 46 s on one H100.", "r²SCAN relaxation of the defect in the perfect supercell, with a search for lower electronic states, in our DFT code, 9 runs (577 atoms): 73 to 210 s each on one H100.", "HSE06 single point of the defect in the perfect supercell, with a search for lower electronic states, in our DFT code, 3 runs (577 atoms): 167 to 693 s each on one H100.", "HSE06 single point of the host alone in the perfect supercell, with a search for lower electronic states, in our DFT code (576 atoms): 111 s on one H200.", "dielectric-dependent r²SCAN hybrid single point of the defect in the perfect supercell, with a search for lower electronic states, in our DFT code (577 atoms): 520 s on one H100.", "dielectric-dependent r²SCAN hybrid single point of the host alone in the perfect supercell, with a search for lower electronic states, in our DFT code (576 atoms): 148 s on one H200."]}